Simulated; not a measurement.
{"formula": "RbAsO2", "space_group": "Pbcm", "property": "infrared spectrum", "method": {"name": "r²SCAN, from the harmonic vibrations at Γ and the Born charges", "program": "dft", "known_error": "In our tests of r²SCAN on 200 measured infrared and Raman lines of 41 crystals, half of the frequencies were within 1.6% and nine in ten within 7%, soft ones worst, but no intensity was compared with a measurement."}, "notes": ["By symmetry, the optical modes are 7Ag + 8B1g + 5B2g + 4B3g, seen in Raman spectra alone; 4B1u + 7B2u + 6B3u, seen in infrared spectra alone; and 4Au, seen in neither.", "Only a few kinds of bond are examined in naming a mode's motion, so it may also stretch others.", "The lines are at their harmonic, transverse frequencies. Stability away from Γ wasn't calculated. Intensities are areas, averaged over directions and for a mole of the formula as it's written. A relative one has the largest as 100, and is null where symmetry forbids the line. Brackets give the direction of the field that is absorbed. Only the main shares of the kinetic energy are given.", "The remaining notes are on the crystal's structure and ground state.", "The gap in r²SCAN is typically 20 to 30% too narrow, by our tests."], "values": {"infrared_active_lines": 17, "strongest_line_cm-1": 487, "its_intensity_km_per_mol": 543, "total_intensity_km_per_mol": 1876, "highest_polar_longitudinal_frequency_cm-1": 856, "lines": [{"frequency_cm-1": 34, "symmetry": "B1g", "relative_intensity": null, "raman_active": true, "kinetic_energy": "Rb 42%, As 42%, O 16%"}, {"frequency_cm-1": 38, "symmetry": "B2g", "relative_intensity": null, "raman_active": true, "kinetic_energy": "As 49%, Rb 32%, O 19%"}, {"frequency_cm-1": 45, "symmetry": "B2u (∥ b)", "relative_intensity": 0, "raman_active": false, "kinetic_energy": "Rb 76%"}, {"frequency_cm-1": 66, "symmetry": "Ag", "relative_intensity": null, "raman_active": true, "kinetic_energy": "As 62%, O 23%, Rb 15%"}, {"frequency_cm-1": 68, "symmetry": "B1g", "relative_intensity": null, "raman_active": true, "kinetic_energy": "Rb 67%, As 21%"}, {"frequency_cm-1": 79, "symmetry": "B1u (∥ c)", "relative_intensity": 0, "raman_active": false, "kinetic_energy": "O 42%, Rb 34%, As 24%"}, {"frequency_cm-1": 81, "symmetry": "B2g", "relative_intensity": null, "raman_active": true, "kinetic_energy": "O 46%, Rb 40%"}, {"frequency_cm-1": 82, "symmetry": "Ag", "relative_intensity": null, "raman_active": true, "kinetic_energy": "Rb 100%"}, {"frequency_cm-1": 86, "symmetry": "B3u (∥ a)", "relative_intensity": 0, "raman_active": false, "kinetic_energy": "Rb 44%, As 37%, O 19%"}, {"frequency_cm-1": 94, "symmetry": "Au", "relative_intensity": null, "raman_active": false, "kinetic_energy": "Rb 91%"}, {"frequency_cm-1": 95, "symmetry": "B2u (∥ b)", "relative_intensity": 6, "raman_active": false, "kinetic_energy": "Rb 55%, As 31%"}, {"frequency_cm-1": 98, "symmetry": "Ag", "relative_intensity": null, "raman_active": true, "kinetic_energy": "Rb 84%"}, {"frequency_cm-1": 99, "symmetry": "B1g", "relative_intensity": null, "raman_active": true, "kinetic_energy": "Rb 62%, As 23%"}, {"frequency_cm-1": 102, "symmetry": "B3u (∥ a)", "relative_intensity": 0, "raman_active": false, "kinetic_energy": "Rb 85%"}, {"frequency_cm-1": 109, "symmetry": "B3g", "relative_intensity": null, "raman_active": true, "kinetic_energy": "Rb 93%"}, {"frequency_cm-1": 117, "symmetry": "B1g", "relative_intensity": null, "raman_active": true, "kinetic_energy": "O 41%, As 30%, Rb 29%"}, {"frequency_cm-1": 129, "symmetry": "B2u (∥ b)", "relative_intensity": 0, "raman_active": false, "kinetic_energy": "O 39%, As 37%, Rb 24%"}, {"frequency_cm-1": 132, "symmetry": "Ag", "relative_intensity": null, "raman_active": true, "kinetic_energy": "As 57%, O 43%"}, {"frequency_cm-1": 136, "symmetry": "B3u (∥ a)", "relative_intensity": 7, "raman_active": false, "kinetic_energy": "As 41%, O 33%, Rb 26%"}, {"frequency_cm-1": 145, "symmetry": "B1u (∥ c)", "relative_intensity": 2, "raman_active": false, "kinetic_energy": "O 65%, Rb 21%"}, {"frequency_cm-1": 148, "symmetry": "B2g", "relative_intensity": null, "raman_active": true, "kinetic_energy": "O 58%, Rb 27%"}, {"frequency_cm-1": 149, "symmetry": "B3g", "relative_intensity": null, "raman_active": true, "kinetic_energy": "As 65%, O 32%"}, {"frequency_cm-1": 152, "symmetry": "Au", "relative_intensity": null, "raman_active": false, "kinetic_energy": "As 64%, O 30%"}, {"frequency_cm-1": 257, "symmetry": "Ag", "relative_intensity": null, "raman_active": true, "kinetic_energy": "O 71%, As 28%"}, {"frequency_cm-1": 258, "symmetry": "B3u (∥ a)", "relative_intensity": 3, "raman_active": false, "kinetic_energy": "O 69%, As 31%"}, {"frequency_cm-1": 265, "symmetry": "B3g", "relative_intensity": null, "raman_active": true, "kinetic_energy": "O 93%"}, {"frequency_cm-1": 270, "symmetry": "Au", "relative_intensity": null, "raman_active": false, "kinetic_energy": "O 96%"}, {"frequency_cm-1": 280, "symmetry": "B2u (∥ b)", "relative_intensity": 11, "raman_active": false, "kinetic_energy": "O 66%, As 34%"}, {"frequency_cm-1": 280, "symmetry": "B1g", "relative_intensity": null, "raman_active": true, "kinetic_energy": "O 62%, As 37%"}, {"frequency_cm-1": 302, "symmetry": "B2g", "relative_intensity": null, "raman_active": true, "kinetic_energy": "O 81%, As 18%"}, {"frequency_cm-1": 302, "symmetry": "B1u (∥ c)", "relative_intensity": 71, "raman_active": false, "kinetic_energy": "O 80%, As 19%"}, {"frequency_cm-1": 328, "symmetry": "B2u (∥ b)", "relative_intensity": 1, "raman_active": false, "kinetic_energy": "O 77%, As 23%"}, {"frequency_cm-1": 333, "symmetry": "B1g", "relative_intensity": null, "raman_active": true, "kinetic_energy": "O 78%, As 21%"}, {"frequency_cm-1": 462, "symmetry": "Au", "relative_intensity": null, "raman_active": false, "kinetic_energy": "O 70%, As 29%", "motion": "stretches As–O"}, {"frequency_cm-1": 464, "symmetry": "B3g", "relative_intensity": null, "raman_active": true, "kinetic_energy": "O 71%, As 29%", "motion": "stretches As–O"}, {"frequency_cm-1": 487, "symmetry": "B1u (∥ c)", "relative_intensity": 100, "raman_active": false, "kinetic_energy": "O 96%", "motion": "stretches As–O"}, {"frequency_cm-1": 488, "symmetry": "B2g", "relative_intensity": null, "raman_active": true, "kinetic_energy": "O 95%", "motion": "stretches As–O"}, {"frequency_cm-1": 547, "symmetry": "B3u (∥ a)", "relative_intensity": 20, "raman_active": false, "kinetic_energy": "O 73%, As 27%"}, {"frequency_cm-1": 557, "symmetry": "Ag", "relative_intensity": null, "raman_active": true, "kinetic_energy": "O 74%, As 26%"}, {"frequency_cm-1": 639, "symmetry": "B2u (∥ b)", "relative_intensity": 77, "raman_active": false, "kinetic_energy": "O 90%", "motion": "stretches As–O"}, {"frequency_cm-1": 654, "symmetry": "B1g", "relative_intensity": null, "raman_active": true, "kinetic_energy": "O 89%", "motion": "stretches As–O"}, {"frequency_cm-1": 824, "symmetry": "B2u (∥ b)", "relative_intensity": 31, "raman_active": false, "kinetic_energy": "O 86%", "motion": "stretches As–O"}, {"frequency_cm-1": 827, "symmetry": "B1g", "relative_intensity": null, "raman_active": true, "kinetic_energy": "O 86%", "motion": "stretches As–O"}, {"frequency_cm-1": 835, "symmetry": "Ag", "relative_intensity": null, "raman_active": true, "kinetic_energy": "O 84%, As 16%", "motion": "stretches As–O"}, {"frequency_cm-1": 845, "symmetry": "B3u (∥ a)", "relative_intensity": 13, "raman_active": false, "kinetic_energy": "O 84%, As 16%", "motion": "stretches As–O"}]}, "structure": {"cell": {"a": 7.433, "b": 7.807, "c": 5.486}, "sites": [["Rb", "4d", 0.139, 0.1011, 0.25], ["As", "4d", 0.3494, 0.6357, 0.25], ["O", "4c", 0.7688, 0.25, 0], ["O", "4d", 0.2236, 0.4558, 0.25]], "relaxed_in": "r²SCAN", "starting_structure": "a measured one from the Crystallography Open Database"}, "ground_state": {"method": "r²SCAN", "program": "dft", "energy_above_hull_meV_per_atom": 0, "magnetic_order": "none"}, "notes_on_the_results": {"notes": ["The Born charges, as means over directions and each element's atoms, are 1.26 for Rb, 2.31 for As and −1.79 for O. A line's dipole needn't follow from the mean Born charges, since their principal values run from 1.27 to 3.13 for As and from −3.83 to −0.83 for O."]}, "run_times": {"this_property": ["r²SCAN DFPT Γ-point phonons, permittivity and Born charges with their ground state (16 atoms, 45 k-points, further k-points of its own for the field's response): 24 s on 16 vCPUs (AMD EPYC)."]}}